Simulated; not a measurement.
{"capacitor": "A film of wurtzite Al₀.₆₇Sc₀.₃₃N (0001), 8 cation planes thick, at the polar bulk's lattice, between W(110) electrodes, with 1 N added for each outermost cation at the top face", "model": "It's a periodic stack at 0 K, which starts as one domain with abrupt, coherent interfaces, though the search may move their outermost anions. One slab of the electrode joins the film's top to the next image's bottom, which shorts the capacitor. The cell's area is 82.9 Å², each plane has 9 of the film's cations, and the electrodes are strained onto it. The alloy is one ordered arrangement, with the same composition in every layer, and its rarer cations in zigzag chains of neighbours across the film, so its gap can differ from a random alloy's. Unless a change is named, the film starts stoichiometric, in whole bilayers. Polarisation is counted from the flat, layered form's, so it points to the metal-polar face.", "method": "Plane-wave PAW DFT in VASP 6.6.1 at 520 eV, with 3 irreducible k-points, Gaussian smearing of 0.15 eV and no spin. For each face the learned potential PET-MAD proposed structures, from a basin-hopping search of the registry and the outermost atoms' places, at one orientation of the electrode. Where it found several low ones, they were ranked by three DFT steps each, in a film of 6 cation planes whose middle was held as in the bulk. The whole stack's atoms and its third cell vector were then relaxed in r²SCAN+rVV10, with PET-MAD proposing the steps. Every other method is a single point on that structure. A barrier is the distance from the Fermi level to the film's band edge, extrapolated to its outermost cations along the straight line of the electrostatic potential at its middle's atoms, whose slope is the field. In a polar (001) fluorite that line is fitted with a tail from each face, which falls to 31% a plane, so its field is the one that the middle would have without the faces' distortions. r²SCAN+rVV10's edges are those of a crystal that repeats the film's middle, on a Γ-centred mesh and without spin–orbit coupling. Each other method's edges are those, moved by its difference from r²SCAN+rVV10 in the bulk. r²SCAN+rVV10, PBEsol, LDA and RPBE, whose gaps are too small, are each self-consistent in the whole stack, as is TASK, whose gap is wider. The values with HSE06's edges keep r²SCAN+rVV10's potential and Fermi level in the stack. The polarisation is the Berry phase of the crystal that repeats the middle, and the displacement field adds the electrons' response to the film's field, by PBEsol's optical permittivity. A layer's offset is null where it lacks a fifth or more of the bulk's anions. A contact is a pair within 1.2 times the sum of its covalent radii, and isn't a bond where anions lie between two metals.", "known_errors": "These ideal interfaces miss our marks against measured ones, which are rough, oxidised and full of defects. Our 52 barriers with HSE06's edges are a mean of 0.6 eV (28%) off, counting three that we couldn't calculate as wholly wrong, and their changes between electrodes 0.47 eV (94%), with 71% of signs right. In GaN the Fermi level always came out too near the valence band, by up to 1.2 eV. In our own tests, HSE06 in the whole stack differed from its edges alone by a mean of 0.15 eV, and by up to 0.7 (25%). An electrode twice as thick moved two stacks' barriers by up to 0.07 eV (3%), and Quantum ESPRESSO matched VASP's PBEsol barriers to a mean of 0.01 eV (under 1%). The barriers' changes on switching also miss our mark. Eight are a mean of 0.7 eV (130%) from measured ones, which is worse than guessing no change. SrRuO₃'s screening length on BaTiO₃ is 2.1 and 3.4 times two measured ones. An electrode twice as thick moved two stacks' changes by 0.05 eV (14 and 10%). The four built-in voltages that we checked against measurements were a mean of 1.3 V (about 190%) off, and two had the wrong sign. These energies have no measured values to be checked against. Faces of nearly the same energy can have very different barriers, and the search can miss a lower one. Between HfO₂, Hf₀.₅Zr₀.₅O₂ and ZrO₂ on one electrode, beyond the usual shift between those films, 30% of the barriers differed by over 0.25 eV (14% of their mean), and the worst by 2.5 eV, which can reverse the change on switching. So such a difference may come from the face that was found, and not from the film or electrode.", "numerical_checks": {"polarised_upwards": "The relaxation took 6 DFT points, and left a largest force of 0.036 eV/Å. A single point with spin ended with no moment over 0.05 µB. A finer k-mesh moves PBEsol's barriers by up to 0.008 eV (0.3% of its gap), and the voltage across the film from 0.842 to 0.837 V (by 1%).", "polarised_downwards": "The relaxation took 10 DFT points, and left a largest force of 0.030 eV/Å. A single point with spin ended with no moment over 0.05 µB. A finer k-mesh moves PBEsol's barriers by up to 0.011 eV (0.4% of its gap), and the voltage across the film from 0.960 to 0.964 V (by 0%)."}, "the_film's_bulk": {"lattice": "stress-free", "atoms_in_its_cell": 12, "that_cell's_r²SCAN+rVV10_edges_A": [5.636, 5.657, 4.96], "angles_deg": [90.0, 90.0, 119.9], "gaps_eV": {"r²SCAN+rVV10": 3.28, "PBEsol": 2.8, "LDA": 2.75, "RPBE": 2.94, "TASK": 3.93, "HSE06": 4.2}, "the_polar_phase's_r²SCAN+rVV10_polarisation_across_the_film_uC_per_cm2": 106.3, "its_PBEsol_optical_permittivity": 5.7}, "the_electrodes": {"crystal": "bcc W", "face": "W(110)", "r²SCAN+rVV10_bulk_a_b_c_A": [3.153, 3.153, 3.153], "principal_strains_to_fit_the_film_percent": [3.2, -4.7], "atomic_planes": 5, "atoms_in_its_first_plane": {"W": 12}}, "on_switching": {"about": "Each polarity has its own lowest interfaces, so these include any change in their bonding or registry, which a real electrode may not follow. The effective screening length is ε₀ times the barrier's change over the displacement field's, and is negative where that bonding outweighs the imperfect screening.", "the_bottom_electrode": {"electron_barrier_with_the_polarisation_pointing_away_less_towards_it_eV": {"r²SCAN+rVV10": -0.31, "PBEsol": -0.26, "LDA": -0.23, "RPBE": -0.28, "TASK": -0.36, "the_methods_agree_in_sign": "yes", "PBEsol_on_a_finer_k-mesh": -0.25}, "r²SCAN+rVV10_effective_screening_length_A": -0.013}, "the_top_electrode": {"electron_barrier_with_the_polarisation_pointing_away_less_towards_it_eV": {"r²SCAN+rVV10": 0.47, "PBEsol": 0.37, "LDA": 0.36, "RPBE": 0.42, "TASK": 0.58, "the_methods_agree_in_sign": "yes", "PBEsol_on_a_finer_k-mesh": 0.37}, "r²SCAN+rVV10_effective_screening_length_A": 0.02}, "built-in_voltage_as_the_top's_electron_barrier_less_the_bottom's_interpolated_to_no_displacement_field_V": {"r²SCAN+rVV10": 1.0, "PBEsol": 0.91, "LDA": 0.91, "RPBE": 0.92, "TASK": 1.14, "the_methods_agree_in_sign": "yes"}, "mean_of_the_two_electron_barriers_upwards_less_downwards_eV": {"r²SCAN+rVV10": -0.39, "PBEsol": -0.31, "LDA": -0.3, "RPBE": -0.35, "TASK": -0.47, "the_methods_agree_in_sign": "yes"}, "energy_polarised_upwards_less_downwards_J_per_m2": {"r²SCAN+rVV10": -2.38, "PBEsol": -2.43, "LDA": -2.48, "RPBE": -2.06, "the_methods_agree_in_sign": "yes", "PBEsol_on_a_finer_k-mesh": -2.43}, "r²SCAN+rVV10_voltage_on_the_top_electrode_that_would_make_both_equally_stable_to_first_order_V": 1.13}, "what_the_change_does": {"about": "These are against the same capacitor with no change. The changed face was searched afresh, so they include any change in its reconstruction or registry, which can outweigh a small change's own effect. The N comes from N₂ at 0 K, with no zero-point energy or correction of the molecule's binding.", "without_the_change": "It stays polar, with 103% of the bulk's polarisation across its middle.", "polarised_upwards": {"outcome": "It stays polar, with 105% of the bulk's polarisation across its middle.", "shift_of_the_top's_electron_barrier_eV": {"r²SCAN+rVV10": 0.43, "PBEsol": 0.4, "LDA": 0.42, "RPBE": 0.38, "TASK": 0.51, "the_methods_agree_in_sign": "yes"}, "energy_of_the_change_eV_for_each_atom_added": {"r²SCAN+rVV10": -1.95, "PBEsol": -1.85, "LDA": -2.24, "RPBE": -1.22, "the_methods_agree_in_sign": "yes", "PBEsol_on_a_finer_k-mesh": -1.86}}, "polarised_downwards": {"outcome": "It stays polar, with 93% of the bulk's polarisation across its middle.", "shift_of_the_top's_electron_barrier_eV": {"r²SCAN+rVV10": 1.42, "PBEsol": 1.25, "LDA": 1.24, "RPBE": 1.3, "TASK": 1.65, "the_methods_agree_in_sign": "yes"}, "energy_of_the_change_eV_for_each_atom_added": {"r²SCAN+rVV10": -0.59, "PBEsol": -0.46, "LDA": -0.81, "RPBE": -0.03, "the_methods_agree_in_sign": "too close to tell", "PBEsol_on_a_finer_k-mesh": -0.47}}}, "polarised_upwards": {"outcome": "It stays polar, with 105% of the bulk's polarisation across its middle.", "between_the_outermost_cation_planes_A": 17.47, "barriers_at_the_bottom_and_top_eV": {"HSE06's edges on r²SCAN+rVV10's line-up": {"for_electrons": [1.36, 2.27], "for_holes": [2.94, 2.04]}, "r²SCAN+rVV10": {"for_electrons": [1.02, 1.93], "for_holes": [2.37, 1.46]}, "PBEsol": {"for_electrons": [0.79, 1.63], "for_holes": [2.11, 1.27]}, "LDA": {"for_electrons": [0.76, 1.6], "for_holes": [2.1, 1.25]}, "RPBE": {"for_electrons": [0.88, 1.72], "for_holes": [2.17, 1.32]}, "TASK": {"for_electrons": [1.36, 2.38], "for_holes": [2.67, 1.65]}, "PBEsol_on_a_finer_k-mesh": {"for_electrons": [0.79, 1.62], "for_holes": [2.11, 1.28]}}, "upward_field_in_the_film_MV_per_cm": {"r²SCAN+rVV10": 5.2, "PBEsol": 4.8, "LDA": 4.8, "RPBE": 4.8, "TASK": 5.8}, "r²SCAN+rVV10_in_the_middle": {"upward_polarisation_of_its_structure_at_no_field_uC_per_cm2": 111.3, "upward_displacement_field_uC_per_cm2": 113.9, "strain_across_the_film_percent": 0.6}, "r²SCAN+rVV10_cation_planes_from_the_bottom": {"height_A": [0.0, 2.5, 4.99, 7.48, 9.98, 12.48, 14.96, 17.47], "cations'_offset_above_their_layer's_anions_A": [0.55, 0.53, 0.53, 0.53, 0.53, 0.53, 0.53, 0.55], "that_offset_in_the_bulk_A": [0.5, 0.5, 0.5, 0.5, 0.5, 0.5, 0.5, 0.5], "states_at_the_Fermi_level_per_eV_and_cation": [0.046, 0.0044, 0.00052, 6.9e-05, 5.3e-05, 0.00036, 0.002, 0.016], "cations'_mean_Bader_charge_e": [2.18, 2.22, 2.22, 2.22, 2.22, 2.22, 2.22, 2.24]}, "r²SCAN+rVV10_interfaces": {"bottom": {"outermost_cations_to_the_electrode's_first_plane_A": 2.58, "that_plane's_buckling_A": 0.25, "outermost_non-metals'_heights_beyond_those_cations_A": {"N": [0.14, 0.27, 0.44, 0.48, 0.64, 0.67, 0.72, 0.72, 0.91]}, "contacts_from_the_film_to_the_electrode": [{"pair": "N–W", "per_nm2": 18.1, "shortest_and_mean_A": [2.05, 2.31]}, {"pair": "Al–W", "per_nm2": 18.1, "shortest_and_mean_A": [2.68, 3.05]}, {"pair": "Sc–W", "per_nm2": 15.7, "shortest_and_mean_A": [2.7, 3.31]}], "Bader_charge_of_the_electrode's_nearer_half_e_per_nm2": 3.4, "outermost_non-metals'_mean_Bader_charges_e": {"N": -2.0}, "search": "PET-MAD relaxed 192 structures, and DFT tried 4. In J/m² over the chosen one they had 0.00, 0.02, 0.15, 0.16 in r²SCAN+rVV10, roughly, and 0.00, 0.16, 0.21, 0.25 on PET-MAD."}, "top": {"outermost_cations_to_the_electrode's_first_plane_A": 3.14, "that_plane's_buckling_A": 0.31, "outermost_non-metals'_heights_beyond_those_cations_A": {"N": [-0.64, -0.64, -0.61, -0.59, -0.58, -0.57, -0.46, -0.45, -0.4, 1.78, 1.78, 1.83, 1.84, 1.88, 1.9, 1.94, 1.94, 2.34]}, "contacts_from_the_film_to_the_electrode": [{"pair": "N–W", "per_nm2": 33.8, "shortest_and_mean_A": [1.94, 2.07]}, {"pair": "Sc–W", "per_nm2": 10.9, "shortest_and_mean_A": [3.28, 3.55]}, {"pair": "Al–W", "per_nm2": 7.2, "shortest_and_mean_A": [3.29, 3.33]}], "Bader_charge_of_the_electrode's_nearer_half_e_per_nm2": 10.29, "outermost_non-metals'_mean_Bader_charges_e": {"N": -1.83}, "search": "PET-MAD relaxed 192 structures, and DFT tried 4. In J/m² over the chosen one they had 0.00, 0.03, 0.14, 0.21 in r²SCAN+rVV10, roughly, and 0.00, 0.01, 0.06, 0.10 on PET-MAD."}}, "r²SCAN+rVV10_structure": {"formula": "Sc24N81Al48W60", "cell_A": [[5.636, 0.0, 0.0], [-2.818, 14.715, 0.0], [-2.493, 1.211, 32.17]], "only_these_atoms_are_printed": "those from 0.7 Å inside the outermost cations' planes to 3.7 Å outside", "atoms_x_y_z_A": "W 0.69 10.17 -2.72; W 5.02 0.53 -2.70; W 2.35 7.74 -2.69; W -1.31 12.57 -2.65; W 1.41 5.39 -2.61; W 0.50 2.84 -2.56; W 3.35 10.22 -2.55; W 4.34 5.24 -2.53; W 1.47 12.76 -2.51; W -0.57 7.81 -2.47; W 2.21 0.25 -2.46; W 3.17 2.81 -2.46; N 4.66 1.89 -0.91; N 1.80 3.13 -0.72; N 1.80 6.69 -0.72; N -1.25 11.64 -0.67; N 2.00 9.77 -0.64; N 1.64 12.82 -0.48; N -0.97 8.02 -0.44; N 2.06 0.07 -0.27; Sc 2.76 14.61 -0.14; N -0.82 4.94 -0.14; Sc -0.12 9.88 -0.06; Sc 2.77 4.93 -0.02; Al 2.86 1.71 0.01; Al 2.84 8.13 0.02; Al -0.11 13.04 0.02; Al 0.02 3.29 0.03; Al 2.69 11.42 0.05; Al 0.05 6.57 0.08; N 2.90 8.10 16.83; N 0.08 12.98 16.83; N 2.90 1.79 16.86; N 2.89 11.49 16.88; N 2.69 14.63 16.89; N 0.05 6.74 16.90; N 0.08 3.03 17.01; N 2.60 5.00 17.02; N -0.16 9.87 17.08; Sc -0.92 4.90 17.37; Al 1.87 13.00 17.39; Al -0.96 11.57 17.44; Al -0.98 8.19 17.46; Sc 1.88 0.04 17.48; Al 1.83 6.70 17.49; Al 4.66 1.49 17.50; Al 1.91 3.27 17.51; Sc 1.87 9.76 17.62; N 1.81 12.63 19.25; N 1.66 7.67 19.25; N -1.06 12.33 19.30; N 4.19 0.90 19.31; N -1.16 8.00 19.36; N 2.30 3.33 19.37; N 1.32 0.76 19.41; N -0.54 4.92 19.41; N 1.69 10.16 19.81; W 3.20 11.42 20.46; W 0.20 8.94 20.48; W 0.40 11.59 20.49; W 3.02 8.79 20.53; W 2.72 1.67 20.60; W 0.87 4.05 20.62; W 1.58 13.97 20.63; W -1.20 13.94 20.65; W -0.11 1.60 20.67; W -1.02 6.42 20.69; W 3.67 4.07 20.77; W 1.85 6.46 20.78"}}, "polarised_downwards": {"outcome": "It stays polar, with 93% of the bulk's polarisation across its middle.", "between_the_outermost_cation_planes_A": 17.25, "barriers_at_the_bottom_and_top_eV": {"HSE06's edges on r²SCAN+rVV10's line-up": {"for_electrons": [1.67, 2.74], "for_holes": [2.25, 1.18]}, "r²SCAN+rVV10": {"for_electrons": [1.33, 2.4], "for_holes": [1.68, 0.61]}, "PBEsol": {"for_electrons": [1.05, 2.01], "for_holes": [1.47, 0.51]}, "LDA": {"for_electrons": [0.99, 1.96], "for_holes": [1.48, 0.51]}, "RPBE": {"for_electrons": [1.16, 2.15], "for_holes": [1.51, 0.52]}, "TASK": {"for_electrons": [1.72, 2.97], "for_holes": [1.93, 0.68]}, "PBEsol_on_a_finer_k-mesh": {"for_electrons": [1.04, 2.0], "for_holes": [1.48, 0.52]}}, "upward_field_in_the_film_MV_per_cm": {"r²SCAN+rVV10": 6.2, "PBEsol": 5.6, "LDA": 5.6, "RPBE": 5.7, "TASK": 7.2}, "r²SCAN+rVV10_in_the_middle": {"upward_polarisation_of_its_structure_at_no_field_uC_per_cm2": -98.7, "upward_displacement_field_uC_per_cm2": -95.6, "strain_across_the_film_percent": -0.8}, "r²SCAN+rVV10_cation_planes_from_the_bottom": {"height_A": [0.0, 2.49, 4.95, 7.41, 9.87, 12.33, 14.81, 17.25], "cations'_offset_above_their_layer's_anions_A": [-0.49, -0.46, -0.46, -0.46, -0.46, -0.46, -0.46, -0.43], "that_offset_in_the_bulk_A": [-0.5, -0.5, -0.5, -0.5, -0.5, -0.5, -0.5, -0.5], "states_at_the_Fermi_level_per_eV_and_cation": [0.038, 0.0089, 0.0012, 0.00028, 6.4e-05, 0.00016, 0.001, 0.0071], "cations'_mean_Bader_charge_e": [2.1, 2.22, 2.23, 2.23, 2.23, 2.23, 2.23, 2.22]}, "r²SCAN+rVV10_interfaces": {"bottom": {"outermost_cations_to_the_electrode's_first_plane_A": 2.61, "that_plane's_buckling_A": 0.43, "outermost_non-metals'_heights_beyond_those_cations_A": {"N": [-0.6, -0.57, -0.56, -0.52, -0.51, -0.5, -0.48, -0.48, -0.22]}, "contacts_from_the_film_to_the_electrode": [{"pair": "N–W", "per_nm2": 1.2, "shortest_and_mean_A": [2.55, 2.55]}, {"pair": "Al–W", "per_nm2": 19.3, "shortest_and_mean_A": [2.74, 3.02]}, {"pair": "Sc–W", "per_nm2": 18.1, "shortest_and_mean_A": [2.8, 3.53]}], "Bader_charge_of_the_electrode's_nearer_half_e_per_nm2": -3.48, "outermost_non-metals'_mean_Bader_charges_e": {"N": -2.21}, "search": "PET-MAD relaxed 192 structures, and DFT tried 4. In J/m² over the chosen one they had 0.01, 0.00, 0.28, 0.30 in r²SCAN+rVV10, roughly, and -0.11, 0.00, 0.14, 0.14 on PET-MAD."}, "top": {"outermost_cations_to_the_electrode's_first_plane_A": 3.51, "that_plane's_buckling_A": 1.64, "outermost_non-metals'_heights_beyond_those_cations_A": {"N": [-0.07, 0.0, 0.07, 0.42, 0.44, 0.54, 0.74, 0.76, 0.95, 2.53, 2.62, 2.7, 2.72, 2.78, 2.85, 3.12, 3.99, 4.77]}, "contacts_from_the_film_to_the_electrode": [{"pair": "N–W", "per_nm2": 43.4, "shortest_and_mean_A": [1.85, 2.04]}, {"pair": "Sc–W", "per_nm2": 6.0, "shortest_and_mean_A": [3.07, 3.28]}, {"pair": "Al–W", "per_nm2": 4.8, "shortest_and_mean_A": [3.12, 3.16]}], "Bader_charge_of_the_electrode's_nearer_half_e_per_nm2": 15.29, "outermost_non-metals'_mean_Bader_charges_e": {"N": -1.6}, "search": "PET-MAD relaxed 192 structures, and DFT tried 4. In J/m² over the chosen one they had 0.03, 0.00, 0.10, 0.17 in r²SCAN+rVV10, roughly, and -0.06, 0.00, 0.03, 0.08 on PET-MAD."}}, "r²SCAN+rVV10_structure": {"formula": "Sc24N81Al48W60", "cell_A": [[5.636, 0.0, 0.0], [-2.818, 14.715, 0.0], [-2.307, 6.028, 32.739]], "only_these_atoms_are_printed": "those from 0.7 Å inside the outermost cations' planes to 3.7 Å outside", "atoms_x_y_z_A": "W 0.37 5.04 -2.76; W 4.06 0.15 -2.74; W 1.34 7.41 -2.69; W 2.23 9.86 -2.68; W 4.14 7.46 -2.66; W 3.10 12.33 -2.61; W -0.54 9.88 -2.60; W 0.27 12.45 -2.58; W 2.27 2.51 -2.58; W 5.08 2.59 -2.57; W 1.22 0.10 -2.51; W 3.18 5.05 -2.32; Al 3.80 3.29 -0.09; Al 3.81 6.70 -0.05; Al 1.07 11.50 -0.04; Al 1.03 1.71 -0.03; Al -1.72 13.14 -0.01; Al 0.97 8.27 -0.01; Sc 0.90 5.00 0.03; Sc 3.85 0.11 0.06; Sc -1.85 9.84 0.14; N 3.04 4.99 0.22; N 0.32 0.06 0.48; N 0.22 9.91 0.48; N -0.06 3.15 0.50; N 0.07 13.00 0.51; N 2.85 11.67 0.52; N 2.79 1.88 0.56; N -0.05 6.80 0.57; N 2.75 8.09 0.60; Al 2.82 8.27 17.10; Al 0.14 6.67 17.14; N -1.88 9.84 17.18; Al 3.01 11.49 17.21; Al 0.23 13.12 17.21; N 3.78 0.07 17.25; Al 2.88 1.68 17.26; Al 0.14 3.28 17.26; Sc 0.13 9.80 17.30; N 0.87 4.98 17.32; Sc 2.85 4.93 17.37; Sc 0.17 0.10 17.41; N 1.10 8.12 17.67; N 1.12 1.81 17.69; N 3.93 6.84 17.79; N -1.50 12.87 17.99; N 1.26 11.68 18.01; N 4.03 3.14 18.20; W 3.89 6.73 19.67; N 2.73 14.52 19.78; W -1.44 13.33 19.83; W 1.23 11.13 19.84; N 2.75 5.19 19.87; N 2.67 9.98 19.95; N -0.30 9.96 19.97; N 0.11 14.43 20.03; W 3.77 3.45 20.07; N 1.95 2.64 20.10; N -0.04 6.60 20.37"}}, "notes_on_the_results": {"doubts": ["With the film polarised downwards, the top electrode's plane 1, counted from the film, rearranged, with atoms 0.7 Å (rms) from its crystal's sites."]}, "run_times": ["r²SCAN+rVV10 relaxation of the film's bulk crystal in VASP (12 atoms): 1,844 s on 32 vCPUs (AMD EPYC).", "r²SCAN+rVV10, PBEsol, LDA, RPBE, TASK band edges of the film's bulk crystal in VASP (12 atoms): 82 s on 32 vCPUs (Intel Xeon).", "HSE06 band edges of the film's bulk crystal in VASP (12 atoms): 927 s on 32 vCPUs (AMD EPYC).", "r²SCAN+rVV10 Berry phases and PBEsol optical permittivity of the film's bulk crystal in VASP (12 atoms): 672 s on 32 vCPUs (AMD EPYC).", "r²SCAN+rVV10 relaxation of an electrode's bulk crystal in VASP (2 atoms): 181 s on 16 vCPUs (AMD EPYC).", "r²SCAN+rVV10 relaxation and single points of a molecule in VASP (2 atoms): 178 s on 16 vCPUs (AMD EPYC).", "search for an interface's structure with the learned potential PET-MAD, 4 runs (132 to 141 atoms): 449 to 1,007 s each on 32 vCPUs (AMD EPYC, Intel Xeon).", "first relaxation of a capacitor with the learned potential PET-MAD, 18 runs (168 to 213 atoms): 17 to 51 s each on 8 vCPUs (AMD EPYC, Intel Xeon).", "r²SCAN+rVV10 relaxation of a capacitor in VASP, with steps from PET-MAD, 20 runs (168 to 213 atoms): 2,080 to 8,340 s each on 32 vCPUs (AMD EPYC, Intel Xeon).", "r²SCAN+rVV10 single point of a capacitor in VASP, with Bader charges by critic2, 3 runs (204 to 213 atoms): 1,304 to 3,480 s each on 32 vCPUs (AMD EPYC, Intel Xeon).", "PBEsol, LDA, RPBE single points of a capacitor in VASP, 3 runs (204 to 213 atoms): 1,766 to 2,110 s each on 32 vCPUs (AMD EPYC, Intel Xeon).", "PBEsol single point of a capacitor in VASP, 3 runs (204 to 213 atoms): 1,081 to 1,807 s each on 32 vCPUs (AMD EPYC, Intel Xeon).", "r²SCAN+rVV10 single point of a capacitor with spin in VASP, 3 runs (204 to 213 atoms): 3,103 to 3,644 s each on 32 vCPUs (AMD EPYC, Intel Xeon).", "TASK single point of a capacitor in VASP, 3 runs (204 to 213 atoms): 1,460 to 2,577 s each on 32 vCPUs (AMD EPYC, Intel Xeon).", "r²SCAN+rVV10 band edges and Berry phase of a crystal that repeats the film's middle in VASP, 3 runs (12 atoms): 82 to 263 s each on 32 vCPUs (AMD EPYC, Intel Xeon)."]}